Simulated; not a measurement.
{"formula": "Sc4Ni3Ru", "space_group": "P4/mmm", "property": "optical response and colour of a metal", "method": {"name": "r²SCAN", "program": "dft", "known_error": "In our tests on 21 metals, its reflectance near 633 nm missed the measured one by 4 percentage points in the median, but by 19 to 28 in copper, TiN and AuAl₂, and in an earlier test by 38 in VN."}, "notes": ["The spectrum is that of independent particles, without local fields or spin–orbit coupling. The free electrons' damping isn't calculated, but taken as 0.1 eV. The transitions between bands are smeared by 0.1 eV, and their lifetimes, which would smooth peaks and dips, are left out.", "A reflectance is a flat surface's at normal incidence, and the colour is that of its mirror reflection in daylight. They and ε are means over polarisations. The film is free-standing and has that mean ε, and the sunlight is AM1.5G. The sphere is far smaller than the wavelength, and a value for a range is a mean over photon energy. The dip is the lowest clear local minimum from 390 to 750 nm, and its place is only rough.", "The lowest plasmon is taken as the first energy at which ε₁ rises through zero with an ε₂ under 2, or under 5 if that zero is sharp. The strongest peak of energy loss can lie far higher. Over 8 eV ε₁ often grazes zero, so the plasmon can be many eV wide, and another zero could have counted. Its energy hasn't been tested against measurement."], "values": {"unscreened_plasma_energy_of_free_electrons_eV": 5.16, "least_unscreened_plasma_energy_over_polarisations_eV": 4.86, "polarisation_of_plasmon_and_onset": "along c", "lowest_plasmon_eV": 12.82, "interband_onset_eV": null, "reflectance_percent": {"450 nm": 38, "550 nm": 35, "633 nm": 44, "650 nm": 46}, "permittivity_at_633_nm": {"ε1": -1.2, "ε2": 9.1}, "dip_in_reflectance": {"wavelength_nm": 540, "reflectance_percent": 35}, "interband_ε2": {"0.5 eV": 62, "0.75 eV": 45, "1 eV": 26, "1.25 eV": 13, "1.5 eV": 11, "2 eV": 8.7, "3 eV": 13, "5 eV": 12}, "plasmonic_quality_−ε1/ε2_at_633_nm": 0.13, "colour_CIELAB": {"L*": 68, "a*": 6, "b*": -1, "C*": 6}, "sunlight_absorbed_by_an_opaque_piece_percent": 42, "daylight_through_a_10_nm_film_percent": 43, "width_of_hyperbolic_range_eV": 0.0, "absorption_of_a_small_sphere_in_water_um2_per_um3": {"400 to 700 nm": 18, "700 to 1350 nm": 7.7}, "mean_interband_ε2_from_800_to_2500_nm": 29}, "structure": {"cell": {"a": 3.178, "c": 12.494}, "sites": [["Sc", "2g", 0, 0, 0.1241], ["Sc", "2g", 0, 0, 0.3753], ["Ni", "1c", 0.5, 0.5, 0], ["Ni", "2h", 0.5, 0.5, 0.2463], ["Ru", "1d", 0.5, 0.5, 0.5]], "relaxed_in": "r²SCAN", "starting_structure": "a calculated one from the Alexandria database"}, "ground_state": {"method": "r²SCAN", "program": "dft", "energy_above_hull_meV_per_atom": 6, "magnetic_order": "none"}, "notes_on_the_results": {"notes": ["The free electrons' plasma energy is 5.16 eV (4.9 across c and 5.7 along c). The plasmon is given for light polarised along c, where the crystal conducts best. That polarisation's ε₁ first rises through zero at 2.05 eV, but with an ε₂ of 7.3 that is too damped to count as a plasmon. The lowest zero that is sharp, or has little loss, is the plasmon at 12.82 eV.", "Up to 8 eV, the mean ε₂ of the transitions between bands has a local peak of 15 at 4.0 eV. For light polarised along c, the ε₂ of the transitions between bands is already over 1 at 0.3 eV, the lowest energy that is looked at, so no onset is given. A clear window, in which it stays under 1 just above the plasmon, is looked for only where the plasmon lies under 5 eV.", "At 633 nm, depending on the polarisation, it reflects 45% across c and 41% along c, a contrast of 3 points by the unrounded values.", "Between 0.5 and 5 eV, a small sphere of it in water absorbs with its most prominent peak at 1.94 eV, where its cross-section for each volume is 22 μm² per μm³ and ε is −1.7 + 7.2i for the polarisation that absorbs most. By 5 eV that cross-section has risen further, to 45. The sphere's plasmon needs ε₁ near −3.5 and a small ε₂.", "From 4.02 eV to 4.13 eV, ε₁ is negative for one polarisation and positive for another. But to count as hyperbolic it has to be larger in size than ε₂ in both, and no such range is 0.05 eV wide. Within that stretch it comes nearest at 4.08 eV, where ε is 0.53 + 15i across c and −0.37 + 14i along c."]}, "run_times": {"this_property": ["r²SCAN single point with independent-particle optics (8 atoms, 484 k-points, 79 empty bands): 27 min on 4 vCPUs (AMD EPYC)."]}}